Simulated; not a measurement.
{"material": "amorphous SiO₂/largely crystalline HfO₂ with an oxide layer of 50% In and 50% Sc", "family": "dipole layers between amorphous silica and largely crystalline hafnia", "design": {"dopant": "In", "codopant": "Sc", "share": 50}, "added_cations_1e14_per_cm2": {"In": 3.63, "Sc": 3.63}, "method": "Learned potentials made this structure. NEP89 quenched the two films, and PET-MAD relaxed them, and then, with every mass set to 25 u, melted the middle of the stack at 5000 K, held it at 3200 K for 4.5 ps, cooled it to 1400 K in 9 ps and then to 100 K, and relaxed it. r²SCAN at 500 eV (PAW, Γ point, dipole correction) then relaxed it for up to 12 steps, towards 0.12 eV/Å. Atoms tagged 0 stayed where the potentials put them, and those tagged 2 moved as one body. The undoped stacks' and crystalline oxides' values were calculated beforehand in the DFT code, with the same PAW files. A threshold shift is the vacuum step of a blank, which is the same stack with a layer of HfO₂, less this stack's.", "check_against_measurements": "This method missed its check: for six elements, differences between mean shifts were 0.32 V off, where 0.25 was allowed and predicting no change gives 0.44. That supports a large change's direction, and not its size. The other quantities are unchecked. No measured shift was compared for In. Measured with Sc alone, in other stacks: −0.05 V for a whole film of its oxide, with fixed charge taken out (Adachi et al., ECS Transactions 11(4), 157, 2007).", "limits": "There is no silicon channel, gate metal or fixed charge, and the layer was put at the interface by hand. The potentials have no explicit long-range electrostatics. PET-MAD's energies favour large dipoles more than r²SCAN's do, so it probably exaggerates differences between layers. The slab's free faces can set its gap. The melt's height is fixed by an assumed volume for each oxide, which the added thickness mostly repeats.", "note": "This is one small glass. Its step scatters from glass to glass by 0.6 to 1.2 V, depending on the layer, so only the mean of many is a prediction. A state's shares are as the DFT code divides it among the atoms, and another division would give other shares.", "zero_of_the_shifts": "The blank only adds HfO₂ to HfO₂, which should shift nothing, yet its vacuum step lies 0.26 ± 0.05 V from that of the stack with no layer, for an unknown cause. So the zero of these shifts is unsure by about that much, and those from the blank were mostly more negative than the measured ones. This layer's mean shift is negative from the blank and positive from the stack with no layer, so the calculation doesn't show which way it moves a threshold.", "threshold_shift_of_all_cells_V": {"mean": -0.08, "standard_error": 0.066, "cells": 127, "mean_from_the_stack_with_no_layer": 0.192}, "r2SCAN": {"vacuum_step_hafnia_less_silica_eV": -1.569, "slab_gap_eV": 3.239, "highest_filled_state_shares": {"O": 0.95, "Si": 0.0, "Hf": 0.04, "Sc": 0.0, "In": 0.0}, "lowest_empty_state_shares": {"O": 0.51, "Si": 0.01, "Hf": 0.07, "Sc": 0.04, "In": 0.37}, "threshold_shift_V": 0.424, "largest_force_left_eV_per_angstrom": 0.069, "dopants": {"In": {"effective_coordination_number": 4.66, "oxygen_bond_angstrom": 2.104, "share_of_its_oxygens_on_Si": 0.18, "share_of_its_oxygens_on_Hf": 0.82}, "Sc": {"effective_coordination_number": 4.41, "oxygen_bond_angstrom": 2.026, "share_of_its_oxygens_on_Si": 0.24, "share_of_its_oxygens_on_Hf": 0.71}}, "Si_O_Si_bridges": 44, "oxygens_on_one_Si": 8, "O_O_bonds": 0}, "structure_from_the_learned_potentials": {"cell_angstrom": [10.5, 10.5, 29.0], "elements": "O O O O O O O O O Si O O Si Si O Si Si Si O O O O O O O Si O O O O O Si O O O O O O O O O O Si Si Si O Si O O O Si O O O Si Si O O Si Si Si O Si O Si Si O O Si O Si Si O Hf O O Hf Hf Hf O O Hf Hf O O O O Hf O O O O Hf Hf Hf Hf Hf O O O O Hf Hf O O O Hf O Hf O O O Hf Hf O O Hf O O Hf O Hf O O O Hf Hf O O O O O O Hf O O O O O O O O O O Sc O O O In Sc O Sc O O O O In Sc In O O O In O", "tags": "01101110110101000101001000100111001000011100110111111101000100000100111121112212122111121122111111222112222212221121222222121221111122122212111111111111111111111111", "positions_angstrom": [[2.528, 2.356, 7.836], [2.89, 8.082, 10.995], [0.832, 1.461, 9.821], [9.384, 2.866, 5.563], [0.861, 6.796, 14.532], [10.455, 5.087, 12.596], [9.915, 9.792, 13.014], [5.701, 1.542, 8.221], [4.205, 2.19, 10.333], [1.665, 7.926, 9.976], [9.777, 0.232, 5.833], [0.841, 6.697, 10.629], [1.121, 2.605, 8.61], [3.282, 3.465, 13.928], [4.651, 5.591, 5.293], [5.046, 5.304, 8.447], [5.757, 1.38, 6.608], [10.36, 0.016, 9.547], [10.267, 6.33, 7.649], [7.256, 3.44, 12.898], [6.161, 8.542, 7.951], [0.676, 4.146, 8.453], [6.658, 6.604, 12.749], [8.3, 8.687, 6.281], [2.06, 7.514, 8.434], [2.782, 2.344, 6.217], [3.305, 0.124, 11.595], [6.246, 7.569, 5.508], [6.214, 5.723, 7.416], [9.177, 0.125, 10.636], [0.91, 9.346, 9.935], [10.056, 5.965, 11.252], [2.756, 3.814, 5.529], [6.211, 10.37, 6.134], [6.813, 2.116, 10.584], [10.495, 1.789, 7.768], [9.468, 9.701, 8.287], [2.093, 6.323, 6.124], [4.251, 1.66, 5.995], [5.086, 9.145, 10.233], [2.022, 4.473, 14.155], [7.091, 7.42, 10.187], [6.706, 8.83, 6.454], [8.045, 3.649, 6.149], [3.998, 9.162, 11.448], [7.965, 1.017, 12.776], [3.29, 5.213, 6.112], [7.509, 9.09, 12.137], [10.304, 4.619, 15.407], [4.795, 6.646, 9.313], [3.924, 1.587, 11.802], [5.608, 4.042, 9.258], [4.637, 8.819, 12.862], [9.067, 7.075, 11.835], [1.117, 7.121, 7.163], [6.859, 2.061, 12.221], [1.428, 1.684, 5.568], [7.371, 4.934, 5.321], [9.78, 4.975, 8.415], [0.556, 5.182, 14.101], [6.162, 5.963, 5.81], [6.855, 2.518, 6.173], [9.676, 9.382, 6.716], [8.59, 4.231, 7.589], [10.389, 1.69, 6.137], [5.786, 7.949, 9.399], [3.717, 4.89, 7.642], [0.492, 8.458, 6.471], [7.502, 7.517, 11.757], [9.38, 5.158, 9.994], [5.601, 2.454, 9.557], [8.678, 10.211, 12.12], [3.52, 9.138, 23.707], [3.475, 4.145, 18.193], [2.046, 2.746, 17.633], [3.873, 7.44, 15.367], [1.771, 2.737, 23.277], [1.772, 7.986, 23.274], [10.462, 3.711, 17.26], [7.023, 6.697, 23.643], [3.547, 2.716, 19.711], [3.52, 5.322, 22.176], [5.271, 7.985, 23.275], [2.132, 7.952, 17.701], [10.455, 2.704, 19.15], [3.447, 0.219, 19.951], [9.796, 9.586, 16.201], [0.025, 0.072, 22.176], [1.863, 10.025, 14.757], [4.62, 4.291, 13.783], [0.019, 3.888, 23.7], [5.27, 9.452, 21.887], [1.732, 1.604, 19.469], [5.39, 1.629, 19.58], [5.13, 6.734, 19.668], [3.542, 9.42, 18.37], [5.339, 6.508, 16.43], [7.034, 5.989, 20.074], [0.022, 6.698, 23.643], [3.522, 1.448, 23.649], [1.772, 4.201, 21.885], [6.92, 9.375, 17.408], [2.003, 0.974, 16.009], [8.773, 9.456, 21.883], [1.773, 1.475, 21.695], [8.774, 6.727, 21.689], [8.771, 2.735, 23.269], [0.022, 9.139, 23.701], [8.693, 1.61, 19.56], [7.018, 3.886, 23.696], [5.268, 1.473, 21.689], [7.022, 1.446, 23.64], [8.925, 6.573, 19.491], [1.689, 6.769, 19.498], [5.271, 6.724, 21.691], [3.899, 10.336, 16.266], [5.269, 2.736, 23.27], [8.77, 4.204, 21.882], [8.777, 1.476, 21.687], [0.021, 5.321, 22.175], [1.774, 6.723, 21.691], [7.021, 0.07, 22.174], [10.491, 0.288, 19.973], [3.521, 3.889, 23.702], [8.215, 8.171, 18.35], [7.02, 5.321, 22.174], [3.521, 0.071, 22.18], [1.748, 0.121, 17.941], [2.918, 2.552, 12.626], [3.474, 5.458, 19.898], [5.168, 2.846, 17.664], [7.041, 0.402, 20.149], [1.774, 9.45, 21.883], [8.772, 7.988, 23.271], [6.674, 5.194, 15.793], [3.521, 6.696, 23.646], [0.022, 1.447, 23.646], [5.269, 4.202, 21.88], [3.729, 5.158, 16.431], [7.022, 9.137, 23.7], [5.413, 5.37, 18.21], [1.535, 5.296, 17.918], [0.053, 7.941, 19.43], [0.105, 5.552, 20.138], [4.679, 9.063, 14.736], [6.321, 8.296, 15.792], [7.064, 2.867, 19.473], [8.565, 0.285, 18.001], [0.256, 8.83, 14.502], [10.185, 9.475, 18.256], [8.59, 2.744, 17.116], [8.896, 1.012, 16.058], [0.227, 1.911, 15.989], [3.407, 2.318, 15.16], [3.459, 8.009, 19.841], [9.003, 5.16, 18.046], [5.184, 1.494, 16.157], [6.445, 4.952, 13.742], [7.146, 4.156, 17.716], [5.418, 0.089, 18.219], [5.345, 1.518, 12.654], [5.314, 8.012, 18.066], [2.16, 6.508, 16.174], [6.912, 0.457, 15.862]]}, "structure_after_r2SCAN": {"cell_angstrom": [10.5, 10.5, 29.0], "elements": "O O O O O O O O O Si O O Si Si O Si Si Si O O O O O O O Si O O O O O Si O O O O O O O O O O Si Si Si O Si O O O Si O O O Si Si O O Si Si Si O Si O Si Si O O Si O Si Si O Hf O O Hf Hf Hf O O Hf Hf O O O O Hf O O O O Hf Hf Hf Hf Hf O O O O Hf Hf O O O Hf O Hf O O O Hf Hf O O Hf O O Hf O Hf O O O Hf Hf O O O O O O Hf O O O O O O O O O O Sc O O O In Sc O Sc O O O O In Sc In O O O In O", "tags": "01101110110101000101001000100111001000011100110111111101000100000100111121112212122111121122111111222112222212221121222222121221111122122212111111111111111111111111", "positions_angstrom": [[2.528, 2.356, 7.836], [2.848, 8.108, 10.994], [0.851, 1.466, 9.814], [9.384, 2.866, 5.563], [0.788, 6.858, 14.394], [10.382, 5.085, 12.51], [9.954, 9.945, 12.9], [5.701, 1.542, 8.221], [4.183, 2.201, 10.288], [1.637, 7.94, 9.961], [9.777, 0.232, 5.833], [0.82, 6.694, 10.587], [1.121, 2.605, 8.61], [3.205, 3.547, 13.809], [4.651, 5.591, 5.293], [5.046, 5.304, 8.447], [5.757, 1.38, 6.608], [10.348, 0.046, 9.528], [10.267, 6.33, 7.649], [7.186, 3.486, 12.858], [6.161, 8.542, 7.951], [0.676, 4.146, 8.453], [6.653, 6.712, 12.72], [8.3, 8.687, 6.281], [2.06, 7.514, 8.434], [2.782, 2.344, 6.217], [3.258, 0.158, 11.566], [6.246, 7.569, 5.508], [6.214, 5.723, 7.416], [9.13, 0.244, 10.569], [0.862, 9.349, 9.942], [10.016, 5.999, 11.2], [2.756, 3.814, 5.529], [6.211, 10.37, 6.134], [6.781, 2.11, 10.574], [10.495, 1.789, 7.768], [9.468, 9.701, 8.287], [2.093, 6.323, 6.124], [4.251, 1.66, 5.995], [5.019, 9.179, 10.161], [1.952, 4.546, 14.06], [7.075, 7.482, 10.172], [6.706, 8.83, 6.454], [8.045, 3.649, 6.149], [3.959, 9.201, 11.393], [7.922, 1.079, 12.77], [3.29, 5.213, 6.112], [7.531, 9.172, 12.099], [10.22, 4.692, 15.293], [4.791, 6.645, 9.317], [3.869, 1.625, 11.754], [5.614, 4.051, 9.265], [4.659, 8.873, 12.775], [9.07, 7.144, 11.792], [1.117, 7.121, 7.163], [6.802, 2.094, 12.202], [1.428, 1.684, 5.568], [7.371, 4.934, 5.321], [9.78, 4.975, 8.415], [0.484, 5.241, 14.0], [6.162, 5.963, 5.81], [6.855, 2.518, 6.173], [9.676, 9.382, 6.716], [8.59, 4.231, 7.589], [10.389, 1.69, 6.137], [5.756, 7.966, 9.385], [3.717, 4.89, 7.642], [0.492, 8.458, 6.471], [7.509, 7.604, 11.724], [9.33, 5.181, 9.968], [5.588, 2.463, 9.537], [8.669, 10.319, 12.059], [3.472, 9.248, 23.537], [3.423, 4.218, 18.034], [1.997, 2.813, 17.492], [3.84, 7.521, 15.211], [1.723, 2.847, 23.106], [1.724, 8.096, 23.104], [10.412, 3.8, 17.132], [6.975, 6.807, 23.473], [3.502, 2.812, 19.564], [3.472, 5.432, 22.006], [5.223, 8.095, 23.105], [2.101, 8.028, 17.537], [10.404, 2.792, 19.01], [3.379, 0.315, 19.792], [9.733, 9.678, 16.043], [-0.024, 0.182, 22.006], [1.812, 10.068, 14.642], [4.542, 4.37, 13.66], [-0.029, 3.998, 23.53], [5.222, 9.562, 21.717], [1.68, 1.686, 19.312], [5.34, 1.725, 19.414], [5.08, 6.823, 19.504], [3.493, 9.508, 18.224], [5.306, 6.616, 16.285], [6.985, 6.075, 19.908], [-0.026, 6.808, 23.473], [3.474, 1.558, 23.479], [1.724, 4.312, 21.715], [6.871, 9.495, 17.28], [1.929, 1.033, 15.868], [8.725, 9.566, 21.713], [1.725, 1.585, 21.525], [8.726, 6.837, 21.519], [8.723, 2.845, 23.099], [-0.026, 9.25, 23.531], [8.644, 1.705, 19.393], [6.97, 3.996, 23.526], [5.22, 1.583, 21.519], [6.974, 1.556, 23.47], [8.871, 6.671, 19.322], [1.637, 6.855, 19.326], [5.223, 6.834, 21.521], [3.851, 10.455, 16.139], [5.221, 2.846, 23.1], [8.722, 4.315, 21.712], [8.729, 1.586, 21.517], [-0.028, 5.431, 22.004], [1.726, 6.834, 21.521], [6.973, 0.18, 22.004], [10.437, 0.382, 19.814], [3.473, 3.999, 23.532], [8.168, 8.264, 18.191], [6.972, 5.432, 22.004], [3.473, 0.181, 22.01], [1.68, 0.189, 17.788], [2.849, 2.623, 12.514], [3.42, 5.553, 19.721], [5.109, 2.929, 17.502], [7.0, 0.483, 19.974], [1.726, 9.56, 21.713], [8.724, 8.098, 23.101], [6.616, 5.282, 15.637], [3.473, 6.807, 23.476], [-0.027, 1.557, 23.476], [5.221, 4.313, 21.71], [3.691, 5.26, 16.294], [6.974, 9.248, 23.53], [5.373, 5.46, 18.052], [1.474, 5.371, 17.746], [0.011, 8.03, 19.254], [0.057, 5.649, 19.966], [4.624, 9.177, 14.635], [6.268, 8.408, 15.668], [7.009, 2.954, 19.313], [8.525, 0.379, 17.839], [0.186, 8.885, 14.377], [10.141, 9.57, 18.097], [8.538, 2.825, 16.981], [8.842, 1.106, 15.892], [0.172, 1.994, 15.858], [3.324, 2.408, 15.034], [3.407, 8.104, 19.69], [8.943, 5.25, 17.89], [5.126, 1.622, 15.944], [6.365, 5.027, 13.619], [7.088, 4.238, 17.554], [5.354, 0.179, 18.086], [5.278, 1.571, 12.642], [5.272, 8.115, 17.929], [2.129, 6.592, 16.01], [6.851, 0.568, 15.732]]}, "run_times": ["melt and quench of 2 cells with the learned potential PET-MAD, 64 runs (164 atoms): 2,557 to 7,213 s each on 4 vCPUs (AMD EPYC, Intel Xeon).", "r²SCAN relaxation, 128 runs (164 atoms): 101 to 719 s each on 16 vCPUs (AMD EPYC, Intel Xeon).", "HSE06 single point, 4 runs (164 atoms): 594 to 761 s each on 16 vCPUs (AMD EPYC, Intel Xeon)."]}